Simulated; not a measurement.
{"formula": "SrMoO3", "space_group": "Ibam", "property": "relaxed structure and formation energy", "method": {"name": "r²SCAN+U (U = 2.7 eV on Mo)", "program": "our DFT code", "known_error": "On oxides and halides with a U in our tests, it missed measured formation enthalpies by 0.03 eV per atom and volumes by 1% on average. Its competing phases and elements may have used any of our builds. Put on one zero, their energies agreed within 0.13 meV per atom in nine of ten, but about one magnetic run in fifty ended in another state."}, "notes": ["The hull is built from a list of measured and predicted phases of these elements, in the same method. Most of those were relaxed by a learned potential and then loosely by DFT, which in a few left the potential's cell as it was.", "The energies of the metals with a U, and of O₂, F₂ and Cl₂, each have a shift that is fitted to measured formation enthalpies.", "A label such as O1 counts that element's sites, in the structure's order.", "The formation energy is relative to fcc Sr (ferromagnetic in r²SCAN, unlike the real metal; the moments lower that metal by about 8 meV per Sr atom), Mo's fitted energy and O₂'s fitted energy.", "In r²SCAN+U, our DFT code puts Mo₂O₃, of which our lists have no measured sample, 0.2 eV per Mo below a mixture of Mo and MoO₂, with the metal at its fitted energy. VASP, whose U acts on other orbitals, puts it 0.1 eV above. So the energy of a reaction in which trivalent Mo changes its valence is unsure by a few tenths of an eV per Mo, which can bear on the energy above the hull. The U also works against Mo–Mo bonds, and removes the pairs of MoO₂'s measured structure.", "Its gap is called direct or indirect in the zone of the magnetic cell, which is twice as large as the crystal's primitive cell and folds its bands.", "The gap in r²SCAN+U may be too narrow, but a U on Mo or W can also open a gap in a crystal that is really a metal.", "r²SCAN+U can choose the wrong magnetic order, or give one to a crystal that really has none.", "With a U, an order of the d orbitals can distort a crystal far more than it really does."], "caution": "Some of these results are doubtful; see the notes after them.", "values": {"formation_energy_eV_per_atom": -2.636, "energy_above_hull_meV_per_atom": 0, "band_gap_eV": 1.02, "gap_is_direct": false, "least_direct_gap_eV": 1.05, "density_g_per_cm3": 5.98, "volume_Å3_per_atom": 12.87, "magnetic_order": "antiferromagnetic", "kind_of_order_is_decided_in_this_method": true, "net_moment_μB_per_formula_unit": 0.0, "dimensions_of_bonding": 3, "is_polar": false, "nearest_neighbours_Å": {"Mo–O": 1.98, "Sr–O": 2.6}, "neighbours": {"Sr": "12 O at 2.60 to 3.07 Å [SrO₁₂ cuboctahedron]", "Mo": "6 O (2 at 1.98, 2 at 2.00 and 2 at 2.08 Å) [MoO₆ octahedron]", "O1": "2 Mo at 1.98 Å (180° apart) and 4 Sr (2 at 2.84 and 2 at 2.86 Å)", "O2": "2 Mo at 2.00 and 2.08 Å (161° apart) and 4 Sr (2 at 2.60 and 2 at 3.07 Å)"}, "shortest_distances_of_other_pairs_Å": {"Sr–Mo": 3.46, "Sr–Sr": 3.97, "Mo–Mo": 3.97}, "lowest_mixture_of_other_formulas": [{"formula": "Sr4Mo3O10", "space_group": "Pbca", "share_of_atoms": 0.756, "formation_energy_eV_per_atom": -2.695, "structure_is_by_analogy": true}, {"formula": "SrMoO4", "space_group": "I4_1/a", "share_of_atoms": 0.133, "formation_energy_eV_per_atom": -2.678, "structure_is_from": "the Materials Project"}, {"formula": "Mo2O3", "space_group": "R-3c", "share_of_atoms": 0.111, "formation_energy_eV_per_atom": -1.926, "structure_is_by_analogy": true}], "energy_above_that_mixture_meV_per_atom": -28}, "measured": ["Measured on SrMoO3 (perovskite, Pm-3m): density 6.12 g/cm³ (from unit-cell volume).", "Measured on SrMoO3 (cubic perovskite, Pm-3m): density 6.127 g/cm³ (theoretical density).", "Measured on SrMoO3 (Pm-3m): formation enthalpy -306 kcal/mol (298 K).", "Measured on SrMoO3 (Pm-3m): formation enthalpy -295.6 kcal/mol (298 K)."], "structure": {"cell": {"a": 5.675, "b": 5.718, "c": 7.932}, "sites": [["Sr", "4a", 0, 0, 0.25], ["Mo", "4d", 0.5, 0, 0], ["O", "4b", 0.5, 0, 0.25], ["O", "8j", 0.2133, 0.2048, 0]], "relaxed_in": "r²SCAN+U (U = 2.7 eV on Mo)", "before_relaxation": {"source": "a calculated one from the Materials Project", "space_group": "I4/mcm", "cell": {"a": 5.778, "c": 8.058}, "sites": [["Sr", "4b", 0, 0.5, 0.25], ["Mo", "4c", 0, 0, 0], ["O", "4a", 0, 0, 0.25], ["O", "8h", 0.1963, 0.6963, 0]]}}, "notes_on_the_results": {"notes": ["DFT reaches this structure both by itself and after a learned potential has taken the relaxation's first steps. No distortion of lower symmetry was looked for, except any that an order of spins or orbitals brings, so the crystal may be unstable against one.", "The crystal's structure is within 0.1 Å of space group I4/mcm.", "The crystal's relaxation began in space group I4/mcm with 10 atoms in the primitive cell, and didn't keep that symmetry.", "Through its 12 O, Sr shares faces with 6 Sr and 8 Mo, and corners with 12 Sr. Through its 6 O, Mo shares faces with 8 Sr, and corners with 6 Mo (Mo–O–Mo 161 to 180°).", "Another structure of this formula, one from the Materials Project in space group P-1, lies 1 meV per atom below the crystal, which counts as a tie, and has nearly the same volume.", "Another structure of this formula, one from the Materials Project in space group C2/m, lies 8 meV per atom above the crystal.", "Occupations of the d shells' natural orbitals, out of 1 for each spin, with U = 2.7 eV on Mo: Mo, majority 0.97, 0.92, 0.38, 0.36, 0.32 and minority 0.33, 0.31, 0.25, 0.21, 0.19.", "The electrons with a U may settle in several states, and this is the lowest that a search found in this cell. The orbitals with a U have less symmetry than the starting structure, and the atoms were free to follow."]}, "run_times": {"relaxation_and_ground_state": ["The learned potential PET-MAD, first guess at the structure, which DFT may not use (10 atoms): 15 s on 4 vCPUs (Intel Xeon).", "Our DFT code, r²SCAN+U single point, 26 runs: from 7 s (10 atoms, 5×5×5 k-mesh, light settings) to 29 s (10 atoms, 384 k-points, spin-polarised) on 4 vCPUs (AMD EPYC), summing to 6.6 min.", "Our DFT code, r²SCAN+U single point, 4 runs (20 atoms, spin-polarised, light settings): from 11 s (72 k-points) to 15 s (96 k-points) on 16 vCPUs (AMD EPYC), summing to 54 s.", "Our DFT code, r²SCAN+U search for the lowest filling of the orbitals, 5 runs (spin-polarised, light settings): from 17 s (20 atoms, 18 k-points) to 2.3 min (10 atoms, 3×3×3 k-mesh) on 4 vCPUs (AMD EPYC), summing to 6.2 min.", "Our DFT code, r²SCAN+U relaxation, 5 runs (spin-polarised): from 12 s (10 atoms, 300 k-points, 2 steps) to 22 s (10 atoms, 7×7×7 k-mesh, 8 steps) on 16 vCPUs (AMD EPYC), summing to 82 s.", "Our DFT code, r²SCAN+U relaxation, 2 runs (10 atoms, spin-polarised): 11 s (4×4×4 k-mesh, 2 steps) and 19 s (75 k-points, 5 steps) on 4 vCPUs (AMD EPYC).", "Our DFT code, r²SCAN+U single point (10 atoms, 75 k-points, spin-polarised): 9 s on 4 vCPUs (AMD EPYC).", "Our DFT code, r²SCAN+U single point with band energies, 3 runs (20 atoms, 150 k-points, spin-polarised): from 11 s (bands at 7 k-points) to 23 s (bands at 46 k-points) on 16 vCPUs (AMD EPYC), summing to 56 s.", "Together these used 1.8 vCPU-hours."]}}